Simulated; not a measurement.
{"formula": "C8H9N3O2S2", "space_group": "P-1", "property": "spin–orbit splittings at the band edges", "method": {"name": "r²SCAN with spin–orbit coupling", "program": "dft", "known_error": "In our tests on 11 semiconductors with no atom heavier than tellurium, r²SCAN's split-off energies were typically 5% under the measured ones (in Carrier and Wei, arXiv:cond-mat/0403409), while its gaps are usually too narrow, and its spin splittings have had only one test against measurement (Sakano et al., arXiv:1205.3005)."}, "notes": ["The bands, and so the gap, were made self-consistent with spin–orbit coupling, with no atom moved.", "The crystal has an inversion, which with time reversal keeps every level twofold, so no band's spins are split.", "Coordinates of k are in the reciprocal axes of the conventional cell.", "The remaining notes are on the crystal's structure and ground state.", "In a crystal of molecules, the gap in r²SCAN+rVV10 was typically 35 to 45% narrower than by G₀W₀ in our tests."], "values": {"r²SCAN_gap_without_the_coupling_eV": 2.83, "r²SCAN_gap_with_the_coupling_eV": 2.83, "valence_top_at": "near k = (0.5, 0.42, 0.42)", "conduction_bottom_at": "zone-boundary point k = (0.5, 0.5, 0)", "valence_spin_splitting_meV": 0, "valence_spin_splitting_coefficient_α_eV_Å": 0, "conduction_spin_splitting_meV": 0, "conduction_spin_splitting_coefficient_α_eV_Å": 0}, "structure": {"cell": {"a": 7.182, "b": 8.066, "c": 8.385, "alpha": 82.89, "beta": 81.84, "gamma": 82.94}, "sites": [["C", "2i", 0.138, 0.2514, 0.0644], ["C", "2i", 0.2017, 0.4143, 0.3239], ["C", "2i", 0.2693, 0.7028, 0.4492], ["C", "2i", 0.2685, 0.5401, 0.5369], ["C", "2i", 0.2936, 0.8394, 0.5237], ["C", "2i", 0.3035, 0.53, 0.7004], ["C", "2i", 0.3304, 0.669, 0.7672], ["C", "2i", 0.3419, 0.9708, 0.7603], ["H", "2i", 0.0445, 0.3647, 0.0363], ["H", "2i", 0.0761, 0.1429, 0.0382], ["H", "2i", 0.243, 0.9706, 0.8712], ["H", "2i", 0.2867, 0.9657, 0.4619], ["H", "2i", 0.2772, 0.2575, -0.0057], ["H", "2i", 0.3096, 0.4087, 0.7714], ["H", "2i", 0.3084, 0.0845, 0.6807], ["H", "2i", 0.3569, 0.6662, 0.8917], ["H", "2i", 0.4855, 0.9635, 0.7903], ["O", "2i", 0.067, 0.8474, 0.2248], ["O", "2i", 0.4031, 0.771, 0.1438], ["N", "2i", 0.1907, 0.5449, 0.2129], ["N", "2i", 0.2385, 0.4006, 0.4776], ["N", "2i", 0.3222, 0.8235, 0.6799], ["S", "2i", 0.1581, 0.2181, 0.2768], ["S", "2i", 0.231, 0.7275, 0.2452]], "relaxed_in": "r²SCAN+rVV10", "starting_structure": "a measured one from the Crystallography Open Database"}, "ground_state": {"method": "r²SCAN+rVV10", "program": "dft", "energy_above_hull_meV_per_atom": 252, "magnetic_order": "none"}, "notes_on_the_results": {"notes": ["Without the coupling, neither edge is a threefold level that lies clear of the other bands, so no split-off energy is given.", "The remaining notes are on the crystal's structure and ground state.", "Its volume ends 6% smaller than in the measured structure from which it began. The calculation leaves out thermal and zero-point expansion."]}, "run_times": {"this_property": ["r²SCAN single point, 2 runs (48 atoms): 7 s (24 k-points) and 17 s (96 k-points) on 16 vCPUs (AMD EPYC).", "r²SCAN single point with band energies, 2 runs (48 atoms, 24 k-points): 10 s (bands at 14 k-points) and 13 s (bands at 70 k-points) on 16 vCPUs (AMD EPYC).", "r²SCAN+SOC single point with band energies (48 atoms, 24 k-points, with a search for the band edges over many further k-points): 21 s on 16 vCPUs (AMD EPYC).", "Together these used 18 vCPU-minutes."]}}